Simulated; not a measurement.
{"formula": "Pd7CuAs2", "space_group": "I4/mmm", "property": "orbital make-up of the electronic states", "method": {"name": "r²SCAN, with Löwdin's projections of the states", "program": "our DFT code", "known_error": "In our tests on 61 crystals, our DFT code and VASP agreed within 0.05 eV on a centre and 1 point on a share nine times in ten, but another choice of orbitals often changes a share by 10 to 60% of itself, and typically moves a centre by 0.1 eV, or by 0.3 for an early metal's d and 0.7 for a metal's p."}, "notes": ["Our DFT code projects the states on free atoms' orbitals, made orthogonal by Löwdin's method, and our own script averages over energy, so counts and shares are approximate.", "A shell's centre is the mean energy of the middle 80% of its filled states, over all its element's atoms, and its marks are the means around their 10% and 90% points. Its count includes its share of the bonds, so a formally empty shell has one too.", "Energies are from the Fermi level, and states are counted down to −12 eV, or −17 for As 4s and As 4p. A shell may have gaps between its marks, so its centre is a mean and needn't be a level. Weight in a distant band can pull a mark far out, and the centre too.", "Densities of states are of both spins, and are converged to about 5%, except beside narrow peaks and in dips. Those at the Fermi level are averaged over about 0.1 eV, so beside a steep edge they take in its tail.", "The rest of the states lies in shells that aren't named, such as most elements' outer s, or in no orbital, as between the atoms. Most metals' empty p shells aren't projected on, so their neighbours' counts and shares take in part of that weight."], "values": {"filled_shells": {"Pd 4d": {"electrons_per_atom": 9.2, "centre_eV": -3.07, "lower_mark_eV": -5.2, "upper_mark_eV": -1.1}, "Cu 3d": {"electrons_per_atom": 9.8, "centre_eV": -1.92, "lower_mark_eV": -3.5, "upper_mark_eV": -0.9}, "As 4s": {"electrons_per_atom": 1.6, "centre_eV": -12.29, "lower_mark_eV": -13.1, "upper_mark_eV": -4.8}, "As 4p": {"electrons_per_atom": 3.4, "centre_eV": -5.07, "lower_mark_eV": -6.6, "upper_mark_eV": -1.1}}, "states_at_the_fermi_level_per_eV_per_atom": 0.39, "mean_states_per_eV_per_atom_in_ranges_from_the_fermi_level": {"−1.5 to 0 eV": 1.02, "−0.3 to 0 eV": 0.4, "0 to 0.3 eV": 0.45, "0 to 1.5 eV": 0.38}, "shares_at_the_fermi_level_percent": {"Pd 4d": 48, "As 4p": 23, "Cu 3d": 7, "As 4s": 3, "the rest": 19}, "states_at_the_fermi_level_per_eV_per_atom_of_its_element": {"Pd 4d": 0.27, "Cu 3d": 0.27, "As 4s": 0.059, "As 4p": 0.45}}, "structure": {"cell": {"a": 3.973, "c": 19.873}, "sites": [["Pd", "2a", 0, 0, 0], ["Pd", "4d", 0, 0.5, 0.25], ["Pd", "8g", 0, 0.5, 0.0952], ["Cu", "2b", 0, 0, 0.5], ["As", "4e", 0, 0, 0.1687]], "relaxed_in": "r²SCAN", "starting_structure": "a calculated one from the Alexandria database"}, "ground_state": {"method": "r²SCAN", "program": "our DFT code", "energy_above_hull_meV_per_atom": 42, "magnetic_order": "none"}, "notes_on_the_results": {"notes": ["Within 1.5 eV of the Fermi level the density of states, per eV and atom and averaged over about 0.1 eV, is highest (2.01) at −1.05 eV. Within 1.5 eV of the Fermi level it is lowest (0.24) at +1.30 eV."]}, "run_times": {"this_property": ["Our DFT code, r²SCAN single point with density of states (10 atoms, 9×9×9 k-mesh, 17×17×17 k-mesh for the density of states): 33 s on 16 vCPUs (AMD EPYC)."]}}